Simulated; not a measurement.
{"material": "Ta₂B on β-Ga₂O₃(010)", "family": "contacts to zinc oxide and gallium oxide", "design": {"semiconductor": "beta-Ga2O3", "face": "(010)", "contact": "Ta2B"}, "name": "Ta₂B on β-Ga₂O₃(010)", "semiconductor": "beta-Ga2O3", "semiconductor_face": "(010)", "contact": "Ta2B", "contact_structure": "relaxed from COD 1511330", "contact_space_group": "I4/mcm", "spin": "none, so any magnetic order is left out", "terminating_element": null, "segregated_element": null, "method": "Periodic cells of alternating semiconductor and contact, each with two interfaces and its own orientation of the contact, which takes the strain. The learned potential PET-MAD chose each cell's endings and arrangement. The DFT code then relaxed all but the semiconductor's middle in r²SCAN (PAW, 480 eV). A barrier joins r²SCAN's Fermi level to the bulk's HSE06 band edges through the electrostatic potential in that middle. It and the interface energy are means of the cell's two interfaces. The interface energy is against the bulk semiconductor and the strained contact, whose strain energy is the learned potential's, at the chemical potentials given, which are in the middle of any range that is left free, and against the pure element for any added atoms. That with no reservoir has each cell at the potentials that favour it least, of those that the two crystals allow. A relaxation has settled once its forces are under 0.12 eV/Å and the next step promises under 0.03 eV, or once they are under 0.35 eV/Å and two steps have gained under 0.03 eV.", "check_against_measurements": {"summary": "This method failed its comparison with measurements on such contacts. Against published electron barriers of 28 contacts on ZnO and β-Ga₂O₃, it was 0.57 eV off (root mean square), and 0.28 eV too low on average. The difference between two contacts was 0.75 eV off, which is worse than the 0.25 eV of predicting none, as it makes barriers vary with the metal far more than measured ones do. Compounds and interface energies are unchecked. That comparison came before the search was made to favour stoichiometric faces, and a rerun of most of its cases was still worse than predicting none. The calculated gaps of ZnO and β-Ga₂O₃ are only 2.50 and 4.19 eV, against a measured 3.35 (as quoted in Allen's thesis, University of Canterbury, 2008) and 4.88 (as quoted by Mock et al., Physical Review B 96, 245205, 2017), so hole barriers are probably too low. So these values are this method's, and aren't known to be a real contact's.", "properties": {}}, "notes": ["with one cell, the barrier is that of the arrangement found, and another search could give a different one", "every interface is clean and at 0 K; the search lets the outer 3 to 4 Å of each crystal mix, which for a reactive metal can take up most or all of the contact, as that may be only 11 Å thick", "the search is short and can miss the lowest arrangement, and the barriers have no image lowering or band bending", "the k-mesh is shifted to leave out the zone's centre, so states at a band's very edge aren't sampled; a negative barrier means that the Fermi level lies in the band, and its size is rough", "in choosing the cells, any more or less O than a stoichiometric face has was priced at whichever end of the semiconductor's range of chemical potentials favours it least"], "caution": "Some of these results are doubtful; see the notes after them.", "electron_barrier_eV": 0.4, "hole_barrier_eV": 3.78, "hse06_band_gap_eV": 4.19, "interface_energy_J_per_m2": 1.39, "interface_energy_with_no_reservoir_J_per_m2": 1.74, "values_are": "means over the cells", "cells_without_a_result": 0, "barrier_standard_error_eV": 0.27, "barrier_standard_error_is": "from the 0.27 eV by which such a contact's cells usually scatter", "chemical_potentials_against_the_elements_eV": {"Ga": -2.61, "O": -1.74, "Ta": -0.44, "B": -0.88}, "cells": [{"contact_face": "(101)", "contact_strains_percent": [5.0, 0.4], "area_angstrom2": 69.1, "formula": "B20Ga67O102Ta41", "electron_barrier_eV": 0.4, "hole_barrier_eV": 3.78, "interface_energy_J_per_m2": 1.39, "rough_electron_barriers_at_the_semiconductors_upper_and_lower_faces_from_the_field_in_its_middle_eV": [0.23, 0.57], "k_mesh": [6, 2, 1], "largest_force_eV_per_angstrom": 0.089, "relaxation_settled": true, "thickest_mixed_layer_angstrom": 0.0, "contact_atoms": 61, "contact_atoms_over_3.6_angstrom_from_the_semiconductors": 37, "structure_from_the_learned_potential": {"lattice_angstrom": [[5.808, 0.0, 0.0], [2.884, 11.902, 0.0], [-0.295, -5.924, 38.624]], "species": ["Ta", "Ta", "Ta", "B", "B", "B", "Ta", "Ta", "Ta", "B", "B", "Ta", "Ta", "Ta", "Ta", "Ta", "Ga", "O", "Ga", "O", "O", "O", "Ga", "O", "O", "Ga", "O", "O", "O", "Ga", "O", "O", "Ga", "Ga", "O", "Ga", "Ga", "Ga", "O", "O", "O", "Ga", "O", "O", "O", "Ga", "O", "O", "O", "O", "O", "Ga", "O", "Ga", "Ga", "Ga", "Ga", "Ga", "Ga", "Ga", "O", "O", "O", "O", "O", "O", "Ga", "Ga", "Ga", "Ga", "O", "O", "O", "O", "O", "O", "Ga", "Ga", "Ga", "Ga", "O", "O", "O", "O", "O", "O", "Ga", "Ga", "Ga", "Ga", "O", "O", "O", "O", "O", "O", "Ga", "Ga", "Ga", "Ga", "O", "O", "O", "O", "O", "O", "Ga", "Ga", "Ga", "Ga", "O", "O", "O", "O", "O", "O", "Ga", "Ga", "Ga", "Ga", "O", "O", "O", "O", "O", "O", "Ga", "Ga", "Ga", "Ga", "O", "O", "O", "O", "O", "O", "Ga", "Ga", "Ga", "Ga", "O", "O", "O", "O", "O", "O", "Ga", "Ga", "Ga", "O", "Ga", "O", "O", "O", "O", "O", "O", "Ga", "Ga", "O", "O", "O", "O", "O", "Ga", "Ga", "Ga", "Ga", "O", "Ga", "O", "O", "O", "O", "O", "Ga", "O", "O", "Ga", "Ga", "Ga", "O", "O", "O", "O", "Ta", "Ta", "Ta", "Ta", "Ta", "Ta", "B", "B", "B", "Ta", "Ta", "Ta", "B", "B", "B", "Ta", "Ta", "Ta", "Ta", "Ta", "Ta", "B", "B", "B", "Ta", "Ta", "Ta", "Ta", "Ta", "Ta", "B", "B", "B", "Ta", "Ta", "Ta", "Ta", "Ta", "Ta", "B", "B", "B", "Ta", "Ta", "Ta"], "cartesian_positions_angstrom": [[2.303, 4.717, -15.94], [5.227, 8.62, -15.914], [5.129, 0.676, -15.674], [3.275, 10.128, -15.555], [6.219, 6.407, -15.391], [3.331, 2.514, -15.351], [2.412, 7.815, -15.264], [5.346, 4.002, -15.245], [5.133, 11.892, -15.089], [3.367, 3.887, -14.091], [6.235, 7.698, -14.082], [7.123, 10.061, -13.987], [4.344, 6.28, -13.84], [1.538, 2.533, -13.782], [4.245, 9.364, -13.475], [1.49, 5.492, -13.454], [5.865, 0.251, -13.107], [2.734, 10.13, -12.358], [4.259, 3.154, -12.336], [2.998, 6.02, -12.227], [5.901, 2.073, -12.178], [5.887, 9.854, -12.164], [2.844, 0.068, -12.192], [2.738, 2.02, -12.057], [5.832, 5.831, -12.033], [5.914, 7.793, -11.952], [1.48, 0.053, -10.818], [7.124, 11.898, -10.807], [7.307, 8.062, -10.717], [3.022, 6.983, -10.664], [4.318, 3.884, -10.614], [4.6, 7.912, -10.584], [7.418, 10.033, -10.604], [1.341, 1.991, -10.557], [1.57, 3.898, -10.508], [5.85, 4.85, -10.445], [4.404, 10.907, -9.266], [4.332, 1.026, -9.227], [5.965, 9.848, -9.194], [2.81, 9.99, -9.168], [2.905, 5.988, -9.149], [2.969, 4.032, -9.134], [2.774, 2.036, -9.122], [5.933, 1.896, -9.113], [5.868, 5.976, -9.028], [5.696, 7.895, -8.97], [4.414, 11.833, -7.661], [4.318, 0.042, -7.654], [4.182, 4.004, -7.62], [7.145, 8.052, -7.638], [1.569, 3.868, -7.601], [2.891, 7.013, -7.599], [4.473, 7.952, -7.546], [7.388, 10.045, -7.586], [1.364, 1.856, -7.577], [5.802, 4.851, -7.537], [4.364, 10.84, -6.094], [4.351, 1.058, -6.093], [2.98, 4.051, -6.062], [5.708, 7.857, -6.022], [2.754, 9.953, -6.087], [5.958, 1.944, -6.094], [5.946, 9.842, -6.11], [2.77, 2.05, -6.103], [2.838, 5.993, -6.09], [5.851, 5.928, -6.069], [5.802, 4.873, -4.557], [2.89, 7.029, -4.557], [7.328, 10.013, -4.557], [1.364, 1.888, -4.557], [4.192, 3.996, -4.557], [4.5, 7.906, -4.557], [1.58, 3.888, -4.557], [7.111, 8.013, -4.557], [4.309, 0.045, -4.557], [4.382, 11.857, -4.557], [4.339, 10.824, -3.038], [4.352, 1.078, -3.038], [2.982, 4.062, -3.038], [5.709, 7.839, -3.038], [2.729, 9.947, -3.038], [5.962, 1.955, -3.038], [5.926, 9.839, -3.038], [2.766, 2.062, -3.038], [2.847, 5.996, -3.038], [5.844, 5.906, -3.038], [5.802, 4.873, -1.519], [2.89, 7.029, -1.519], [7.328, 10.013, -1.519], [1.364, 1.888, -1.519], [4.192, 3.996, -1.519], [4.5, 7.906, -1.519], [1.58, 3.888, -1.519], [7.111, 8.013, -1.519], [4.309, 0.045, -1.519], [4.382, 11.857, -1.519], [4.339, 10.824, 0.0], [4.352, 1.078, 0.0], [2.982, 4.062, 0.0], [5.709, 7.839, 0.0], [2.729, 9.947, 0.0], [5.962, 1.955, 0.0], [5.926, 9.839, 0.0], [2.766, 2.062, 0.0], [2.847, 5.996, 0.0], [5.844, 5.906, 0.0], [5.802, 4.873, 1.519], [2.89, 7.029, 1.519], [7.328, 10.013, 1.519], [1.364, 1.888, 1.519], [4.192, 3.996, 1.519], [4.5, 7.906, 1.519], [1.58, 3.888, 1.519], [7.111, 8.013, 1.519], [4.309, 0.045, 1.519], [4.382, 11.857, 1.519], [4.339, 10.824, 3.038], [4.352, 1.078, 3.038], [2.982, 4.062, 3.038], [5.709, 7.839, 3.038], [2.729, 9.947, 3.038], [5.962, 1.955, 3.038], [5.926, 9.839, 3.038], [2.766, 2.062, 3.038], [2.847, 5.996, 3.038], [5.844, 5.906, 3.038], [5.802, 4.873, 4.557], [2.89, 7.029, 4.557], [7.328, 10.013, 4.557], [1.364, 1.888, 4.557], [4.192, 3.996, 4.557], [4.5, 7.906, 4.557], [1.58, 3.888, 4.557], [7.111, 8.013, 4.557], [4.309, 0.045, 4.557], [4.382, 11.857, 4.557], [4.34, 10.842, 6.091], [4.348, 1.056, 6.092], [2.994, 4.07, 6.047], [5.704, 7.83, 6.038], [2.733, 9.947, 6.097], [5.945, 1.965, 6.071], [5.922, 9.846, 6.104], [2.768, 2.058, 6.117], [2.835, 5.994, 6.084], [5.859, 5.9, 6.1], [1.358, 1.883, 7.528], [7.31, 10.032, 7.556], [2.863, 7.039, 7.578], [4.48, 7.892, 7.572], [5.832, 4.871, 7.617], [4.212, 4.016, 7.598], [1.61, 3.887, 7.632], [7.086, 8.017, 7.632], [4.366, 11.857, 7.655], [4.315, 0.063, 7.667], [5.971, 2.045, 9.047], [5.661, 7.808, 9.048], [3.023, 4.109, 9.072], [5.841, 9.84, 9.081], [2.706, 9.883, 9.135], [2.835, 6.028, 9.129], [5.858, 5.883, 9.187], [2.852, 2.092, 9.185], [4.271, 10.852, 9.217], [4.418, 1.082, 9.22], [1.427, 1.939, 10.454], [7.158, 10.034, 10.47], [4.454, 7.892, 10.607], [2.816, 7.08, 10.629], [7.042, 8.035, 10.672], [4.2, 4.043, 10.676], [1.638, 3.924, 10.677], [1.443, 0.041, 10.723], [4.505, -0.005, 10.726], [5.828, 4.874, 10.734], [5.995, 2.067, 11.906], [5.926, 9.957, 11.95], [0.077, 0.055, 12.053], [5.636, 8.036, 12.068], [3.014, 4.024, 12.117], [2.658, 6.054, 12.163], [5.682, 5.888, 12.314], [2.774, 9.972, 12.457], [2.81, 2.063, 12.476], [1.058, 2.348, 13.653], [6.852, 10.274, 13.662], [4.03, 6.309, 13.7], [6.921, 5.568, 14.045], [3.886, 9.47, 14.123], [3.9, 1.558, 14.127], [5.853, 8.066, 14.254], [0.035, 0.224, 14.25], [3.0, 4.178, 14.284], [5.006, 3.911, 15.451], [4.952, 11.825, 15.446], [2.079, 7.877, 15.486], [5.853, 9.323, 15.582], [3.004, 5.402, 15.604], [5.87, 1.42, 15.594], [1.963, 3.196, 16.111], [7.742, 11.114, 16.109], [4.85, 7.138, 16.148], [6.925, 5.686, 17.257], [4.016, 1.721, 17.239], [3.99, 9.634, 17.258], [2.974, 7.442, 17.807], [5.893, 3.495, 17.778], [5.871, 11.423, 17.76], [3.918, 4.93, 17.882], [1.017, 0.96, 17.857], [6.808, 8.883, 17.889], [4.96, 7.254, 19.191], [2.075, 3.29, 19.142], [7.866, 11.213, 19.11], [2.986, 8.726, 19.321], [5.907, 4.729, 19.249], [3.008, 0.758, 19.24], [1.97, 6.513, 19.811], [4.881, 2.549, 19.758], [4.894, 10.457, 19.752], [3.999, 5.035, 20.98], [1.104, 1.04, 20.922], [6.871, 8.938, 21.005], [5.855, 6.637, 21.404], [2.974, 2.789, 21.352], [2.971, 10.552, 21.22], [1.035, 4.297, 21.575], [4.002, 0.29, 21.55], [3.92, 8.2, 21.656]]}, "structure_relaxed_in_r2scan": {"lattice_angstrom": [[5.808, 0.0, 0.0], [2.884, 11.902, 0.0], [-0.297, -6.077, 38.573]], "species": ["Ta", "Ta", "Ta", "B", "B", "B", "Ta", "Ta", "Ta", "B", "B", "Ta", "Ta", "Ta", "Ta", "Ta", "Ga", "O", "Ga", "O", "O", "O", "Ga", "O", "O", "Ga", "O", "O", "O", "Ga", "O", "O", "Ga", "Ga", "O", "Ga", "Ga", "Ga", "O", "O", "O", "Ga", "O", "O", "O", "Ga", "O", "O", "O", "O", "O", "Ga", "O", "Ga", "Ga", "Ga", "Ga", "Ga", "Ga", "Ga", "O", "O", "O", "O", "O", "O", "Ga", "Ga", "Ga", "Ga", "O", "O", "O", "O", "O", "O", "Ga", "Ga", "Ga", "Ga", "O", "O", "O", "O", "O", "O", "Ga", "Ga", "Ga", "Ga", "O", "O", "O", "O", "O", "O", "Ga", "Ga", "Ga", "Ga", "O", "O", "O", "O", "O", "O", "Ga", "Ga", "Ga", "Ga", "O", "O", "O", "O", "O", "O", "Ga", "Ga", "Ga", "Ga", "O", "O", "O", "O", "O", "O", "Ga", "Ga", "Ga", "Ga", "O", "O", "O", "O", "O", "O", "Ga", "Ga", "Ga", "Ga", "O", "O", "O", "O", "O", "O", "Ga", "Ga", "Ga", "O", "Ga", "O", "O", "O", "O", "O", "O", "Ga", "Ga", "O", "O", "O", "O", "O", "Ga", "Ga", "Ga", "Ga", "O", "Ga", "O", "O", "O", "O", "O", "Ga", "O", "O", "Ga", "Ga", "Ga", "O", "O", "O", "O", "Ta", "Ta", "Ta", "Ta", "Ta", "Ta", "B", "B", "B", "Ta", "Ta", "Ta", "B", "B", "B", "Ta", "Ta", "Ta", "Ta", "Ta", "Ta", "B", "B", "B", "Ta", "Ta", "Ta", "Ta", "Ta", "Ta", "B", "B", "B", "Ta", "Ta", "Ta", "Ta", "Ta", "Ta", "B", "B", "B", "Ta", "Ta", "Ta"], "cartesian_positions_angstrom": [[2.354, 4.753, -15.939], [5.262, 8.667, -15.888], [5.164, 0.755, -15.687], [3.3, 10.255, -15.457], [6.247, 6.458, -15.419], [3.334, 2.587, -15.403], [2.452, 7.872, -15.256], [5.376, 4.027, -15.238], [5.199, 11.869, -15.053], [3.348, 3.962, -14.055], [6.255, 7.74, -14.075], [7.118, 10.08, -13.975], [4.365, 6.306, -13.88], [1.576, 2.582, -13.812], [4.212, 9.394, -13.452], [1.484, 5.517, -13.455], [5.908, 0.305, -13.16], [2.719, 10.196, -12.341], [4.245, 3.135, -12.344], [2.989, 6.077, -12.236], [5.893, 2.07, -12.147], [5.914, 9.839, -12.134], [2.814, 0.069, -12.216], [2.72, 2.009, -12.044], [5.851, 5.84, -12.004], [5.871, 7.803, -11.947], [1.49, 0.058, -10.767], [7.096, 11.899, -10.783], [7.262, 8.062, -10.657], [2.995, 7.0, -10.665], [4.312, 3.887, -10.599], [4.571, 7.924, -10.544], [7.403, 10.046, -10.617], [1.32, 1.989, -10.57], [1.557, 3.892, -10.454], [5.843, 4.854, -10.448], [4.396, 10.905, -9.258], [4.323, 1.026, -9.239], [5.96, 9.854, -9.134], [2.79, 10.0, -9.154], [2.901, 5.986, -9.144], [2.986, 4.029, -9.16], [2.769, 2.042, -9.081], [5.929, 1.893, -9.09], [5.865, 5.975, -9.012], [5.704, 7.896, -8.992], [4.4, 11.842, -7.645], [4.314, 0.042, -7.646], [4.179, 4.018, -7.607], [7.142, 8.039, -7.6], [1.57, 3.88, -7.557], [2.898, 7.005, -7.608], [4.479, 7.944, -7.539], [7.378, 10.043, -7.602], [1.361, 1.867, -7.592], [5.802, 4.862, -7.54], [4.354, 10.841, -6.106], [4.352, 1.058, -6.108], [2.977, 4.048, -6.085], [5.712, 7.862, -6.046], [2.738, 9.967, -6.074], [5.967, 1.931, -6.074], [5.941, 9.851, -6.07], [2.767, 2.047, -6.068], [2.838, 5.995, -6.079], [5.849, 5.93, -6.052], [5.802, 4.873, -4.557], [2.89, 7.029, -4.557], [7.328, 10.013, -4.557], [1.364, 1.888, -4.557], [4.192, 3.996, -4.557], [4.5, 7.906, -4.557], [1.58, 3.888, -4.557], [7.111, 8.013, -4.557], [4.309, 0.045, -4.557], [4.382, 11.857, -4.557], [4.339, 10.824, -3.038], [4.352, 1.078, -3.038], [2.982, 4.062, -3.038], [5.709, 7.839, -3.038], [2.729, 9.947, -3.038], [5.962, 1.955, -3.038], [5.926, 9.839, -3.038], [2.766, 2.062, -3.038], [2.847, 5.996, -3.038], [5.844, 5.906, -3.038], [5.802, 4.873, -1.519], [2.89, 7.029, -1.519], [7.328, 10.013, -1.519], [1.364, 1.888, -1.519], [4.192, 3.996, -1.519], [4.5, 7.906, -1.519], [1.58, 3.888, -1.519], [7.111, 8.013, -1.519], [4.309, 0.045, -1.519], [4.382, 11.857, -1.519], [4.339, 10.824, 0.0], [4.352, 1.078, 0.0], [2.982, 4.062, 0.0], [5.709, 7.839, 0.0], [2.729, 9.947, 0.0], [5.962, 1.955, 0.0], [5.926, 9.839, 0.0], [2.766, 2.062, 0.0], [2.847, 5.996, 0.0], [5.844, 5.906, 0.0], [5.802, 4.873, 1.519], [2.89, 7.029, 1.519], [7.328, 10.013, 1.519], [1.364, 1.888, 1.519], [4.192, 3.996, 1.519], [4.5, 7.906, 1.519], [1.58, 3.888, 1.519], [7.111, 8.013, 1.519], [4.309, 0.045, 1.519], [4.382, 11.857, 1.519], [4.339, 10.824, 3.038], [4.352, 1.078, 3.038], [2.982, 4.062, 3.038], [5.709, 7.839, 3.038], [2.729, 9.947, 3.038], [5.962, 1.955, 3.038], [5.926, 9.839, 3.038], [2.766, 2.062, 3.038], [2.847, 5.996, 3.038], [5.844, 5.906, 3.038], [5.802, 4.873, 4.557], [2.89, 7.029, 4.557], [7.328, 10.013, 4.557], [1.364, 1.888, 4.557], [4.192, 3.996, 4.557], [4.5, 7.906, 4.557], [1.58, 3.888, 4.557], [7.111, 8.013, 4.557], [4.309, 0.045, 4.557], [4.382, 11.857, 4.557], [4.335, 10.842, 6.106], [4.354, 1.059, 6.101], [2.988, 4.069, 6.068], [5.707, 7.838, 6.062], [2.721, 9.962, 6.08], [5.959, 1.949, 6.059], [5.924, 9.857, 6.071], [2.767, 2.055, 6.08], [2.832, 5.999, 6.071], [5.854, 5.9, 6.084], [1.368, 1.879, 7.55], [7.306, 10.036, 7.577], [2.864, 7.041, 7.582], [4.479, 7.895, 7.557], [5.823, 4.873, 7.619], [4.2, 4.022, 7.585], [1.606, 3.894, 7.588], [7.082, 8.016, 7.592], [4.36, 11.851, 7.648], [4.316, 0.065, 7.648], [5.972, 2.035, 9.035], [5.653, 7.811, 9.061], [3.01, 4.109, 9.084], [5.859, 9.845, 9.061], [2.703, 9.886, 9.11], [2.818, 6.025, 9.108], [5.832, 5.88, 9.166], [2.832, 2.079, 9.131], [4.278, 10.841, 9.23], [4.414, 1.078, 9.22], [1.438, 1.934, 10.473], [7.187, 10.005, 10.51], [4.417, 7.902, 10.54], [2.793, 7.073, 10.628], [7.012, 8.019, 10.628], [4.176, 4.048, 10.648], [1.612, 3.926, 10.593], [1.414, 0.042, 10.698], [4.481, -0.022, 10.686], [5.804, 4.867, 10.729], [5.989, 2.069, 11.897], [5.88, 9.942, 11.941], [0.04, 0.07, 12.047], [5.561, 8.029, 12.054], [2.97, 4.02, 12.103], [2.663, 6.052, 12.147], [5.685, 5.902, 12.28], [2.724, 9.969, 12.352], [2.8, 2.069, 12.396], [1.081, 2.376, 13.642], [6.843, 10.293, 13.634], [4.042, 6.289, 13.693], [6.959, 5.545, 14.012], [3.9, 9.484, 14.066], [3.925, 1.564, 14.093], [5.847, 8.029, 14.243], [0.011, 0.143, 14.213], [2.994, 4.106, 14.262], [5.038, 3.906, 15.424], [4.983, 11.832, 15.403], [2.101, 7.864, 15.426], [5.865, 9.302, 15.575], [3.022, 5.354, 15.608], [5.881, 1.373, 15.57], [1.999, 3.175, 16.105], [7.773, 11.07, 16.089], [4.884, 7.11, 16.128], [6.956, 5.641, 17.247], [4.036, 1.667, 17.215], [4.024, 9.593, 17.226], [2.993, 7.36, 17.737], [5.912, 3.405, 17.713], [5.884, 11.329, 17.686], [3.967, 4.865, 17.888], [1.062, 0.875, 17.828], [6.858, 8.807, 17.873], [4.963, 7.228, 19.145], [2.085, 3.246, 19.1], [7.862, 11.184, 19.079], [3.017, 8.73, 19.328], [5.932, 4.745, 19.292], [3.037, 0.764, 19.247], [2.019, 6.464, 19.789], [4.928, 2.494, 19.71], [4.93, 10.419, 19.716], [4.005, 4.953, 20.963], [1.11, 0.975, 20.873], [6.875, 8.86, 20.953], [5.883, 6.543, 21.332], [3.01, 2.614, 21.248], [3.0, 10.437, 21.165], [1.089, 4.17, 21.554], [4.026, 0.202, 21.516], [3.956, 8.093, 21.61]]}}], "notes_on_the_results": {"notes": ["at electron barriers under 0.31 eV the Fermi level is inside r²SCAN's own conduction band, whose electrons may hold the barrier up", "the search could add or remove atoms at the chemical potentials given, as if from a reservoir, and the interface energy includes what that gained; had the two crystals been their only source, with pure elements left over, the same cells would give 1.74 J/m², or less if those elements reacted in turn", "the valence edge is the highest level on the k-mesh, without spin–orbit coupling, so the gap and the hole barrier may be a little over this method's converged values"]}, "run_times": ["structure search with the learned potential PET-MAD (230 atoms): 1,207 s on 16 vCPUs (AMD EPYC).", "r²SCAN relaxation (230 atoms): 815 s on 16 vCPUs (Intel Xeon).", "r²SCAN single point (230 atoms): 2,702 s on 16 vCPUs (Intel Xeon)."]}